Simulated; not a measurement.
{"formula": "Li2Cd2TeO6", "space_group": "C2/m", "property": "relaxed structure and formation energy", "method": {"name": "r²SCAN", "program": "dft", "known_error": "On oxides and halides in our tests, it missed measured formation enthalpies by 0.07 eV per atom and volumes by 1% on average. Its competing phases and elements may have used any of our builds. Put on one zero, their energies agreed within 0.13 meV per atom in nine of ten, but about one magnetic run in fifty ended in another state."}, "notes": ["A learned potential took the relaxation's first steps, and DFT finished it. No distortion of lower symmetry was looked for, except any that an order of spins or orbitals brings, so the crystal may be unstable against one.", "The values with spin–orbit coupling rest on a further run, with no atom moved. All the others leave it out.", "The hull is built from a list of measured and predicted phases of these elements, in the same method. Most of those were relaxed by a learned potential and then loosely by DFT, which in a few left the potential's cell as it was.", "A label such as O1 counts that element's sites, in the structure's order.", "The formation energy is relative to bcc Li, hcp Cd, trigonal Te and O₂ molecules.", "Our list of phases has no other structure of this formula, so none was compared.", "The gap of an oxide of Zn, Cd, In or tetravalent Sn in r²SCAN is often half the real one."], "structure": {"cell": {"a": 5.664, "b": 9.715, "c": 5.231, "beta": 104.92}, "sites": [["Li", "4g", 0, 0.1348, 0], ["Cd", "4h", 0, 0.3372, 0.5], ["Te", "2c", 0, 0, 0.5], ["O", "4i", 0.2191, 0, 0.2714], ["O", "8j", 0.1884, 0.1447, 0.719]], "relaxed_in": "r²SCAN", "before_relaxation": {"source": "a calculated one from the Alexandria database", "space_group": "C2/m", "cell": {"a": 5.735, "b": 9.876, "c": 5.336, "beta": 103.95}, "sites": [["Li", "4g", 0, 0.1327, 0], ["Cd", "4h", 0, 0.3366, 0.5], ["Te", "2c", 0, 0, 0.5], ["O", "4i", 0.2217, 0, 0.272], ["O", "8j", 0.1855, 0.1441, 0.7173]]}}, "values": {"formation_energy_eV_per_atom": -1.512, "energy_above_hull_meV_per_atom": 67, "cohesive_energy_eV_per_atom": 3.75, "band_gap_eV": 2.34, "gap_is_direct": false, "least_direct_gap_eV": 2.6, "density_g_per_cm3": 5.52, "volume_Å3_per_atom": 12.64, "magnetic_order": "none", "formation_energy_with_spin_orbit_eV_per_atom": -1.505, "band_gap_with_spin_orbit_eV": 2.34, "least_direct_gap_with_spin_orbit_eV": 2.6, "dimensions_of_bonding": 3, "is_polar": false, "nearest_neighbours_Å": {"Te–O": 1.93, "Li–O": 2.03, "Cd–O": 2.31}, "neighbours": {"Li": "4 O (2 at 2.03 and 2 at 2.09 Å) [LiO₄, with angles of 82, 101, 102 and 175°]", "Cd": "6 O (2 at 2.31, 2 at 2.34 and 2 at 2.35 Å) and 1 Cd at 3.16 Å [CdO₆ octahedron, angles 72 to 101°]", "Te": "6 O (2 at 1.93 and 4 at 1.95 Å) [TeO₆ octahedron]", "O1": "1 Te at 1.93 Å, 2 Li at 2.09 Å and 2 Cd at 2.34 Å", "O2": "1 Te at 1.95 Å, 1 Li at 2.03 Å and 2 Cd at 2.31 and 2.35 Å"}, "shortest_distances_of_other_pairs_Å": {"Li–Li": 2.62, "Li–Cd": 3.27}, "lowest_mixture_of_other_formulas": [{"formula": "Cd3TeO6", "space_group": "R-3", "share_of_atoms": 0.455, "formation_energy_eV_per_atom": -1.315, "structure_is_from": "OQMD"}, {"formula": "Li4TeO5", "space_group": "P-1", "share_of_atoms": 0.455, "formation_energy_eV_per_atom": -1.907, "structure_is_from": "the Materials Project"}, {"formula": "CdO", "space_group": "Fm-3m", "share_of_atoms": 0.091, "formation_energy_eV_per_atom": -1.257, "structure_is_from": "the Materials Project"}], "energy_above_that_mixture_meV_per_atom": 67}, "notes_on_the_results": {"notes": ["Through its 4 O, Li shares edges with 1 Li and 2 Te, and corners with 8 Cd. Through its 6 O, Cd shares edges with 3 Cd and 3 Te, and corners with 8 Li. Through its 6 O, Te shares edges with 4 Li and 6 Cd.", "No moments survive from a start with parallel spins.", "The band gap is indirect, from the zone-boundary point k = (0, 1, 0) to Γ. The least direct gap lies at Γ. Here k is in the reciprocal axes of the conventional cell."]}, "run_times": {"relaxation_and_ground_state": ["The learned potential PET-MAD, first guess at the structure, which DFT may not use (11 atoms): 11 s on 4 vCPUs (AMD EPYC).", "r²SCAN single point, 3 runs (11 atoms): from 10 s (40 k-points) to 33 s (288 k-points) on 4 vCPUs (Intel Xeon), summing to 65 s.", "r²SCAN relaxation (11 atoms, 80 k-points, 6 steps): 30 s on 4 vCPUs (Intel Xeon).", "r²SCAN single point with band energies (11 atoms, 80 k-points, bands at 145 k-points): 9 s on 16 vCPUs (Intel Xeon).", "r²SCAN single point with band energies, 2 runs (11 atoms, 80 k-points): 15 s (bands at 20 k-points) and 15 s (bands at 10 k-points) on 4 vCPUs (Intel Xeon).", "r²SCAN+SOC single point with band energies (11 atoms, 40 k-points, bands at 12 k-points): 12 s on 16 vCPUs (Intel Xeon).", "Together these used 15 vCPU-minutes."]}}